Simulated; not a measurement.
{"formula": "Sr3LaBiCu2HgO10", "space_group": "P1", "property": "electric field gradients and quadrupole couplings", "method": {"name": "r²SCAN+U (U = 3 eV on Cu)", "program": "dft", "known_error": "These runs use the DFT code's usual PAW data, as the ground state did."}, "notes": ["Spin–orbit coupling is left out, which can move the gradients at and beside Bi and Hg. In our tests it moved some heavy elements' by next to nothing, and Bi's in Bi₂Se₃ by over half.", "We haven't compared a gradient at Hg with measurement, so the known error doesn't cover it.", "The gradients are those of the magnetic state, whose order, uneven filling of the orbitals or slight distortion can give a site a gradient or an asymmetry that the structure's symmetry forbids. Where it makes a site's atoms differ, the largest is given. An NQR line leaves out the hyperfine field of that order, which would split it.", "The remaining notes are on the crystal's structure and ground state.", "r²SCAN+U can choose the wrong magnetic order, or give one to a crystal that really has none."], "caution": "Some of these results are doubtful; see the notes after them.", "values": {"sites": {"Sr1": {"Vzz_1e21_V_per_m2": -4.55, "asymmetry": 0.46, "isotope": "87Sr", "quadrupole_coupling_size_MHz": 33.6, "highest_NQR_line_MHz": 5.5}, "Sr2": {"Vzz_1e21_V_per_m2": -1.99, "asymmetry": 0.94, "isotope": "87Sr", "quadrupole_coupling_size_MHz": 14.7, "highest_NQR_line_MHz": 2.26}, "Sr3": {"Vzz_1e21_V_per_m2": 2.09, "asymmetry": 0.98, "isotope": "87Sr", "quadrupole_coupling_size_MHz": 15.4, "highest_NQR_line_MHz": 2.35}, "La": {"Vzz_1e21_V_per_m2": -4.51, "asymmetry": 0.13, "isotope": "139La", "quadrupole_coupling_size_MHz": 22.5, "highest_NQR_line_MHz": 4.81}, "Bi": {"Vzz_1e21_V_per_m2": -41.4, "asymmetry": 0.61, "Vzz_axis": "towards a neighbouring O", "isotope": "209Bi", "quadrupole_coupling_size_MHz": 423, "highest_NQR_line_MHz": 68.3}, "Cu1": {"Vzz_1e21_V_per_m2": -6.4, "asymmetry": 0.21, "isotope": "63Cu", "quadrupole_coupling_size_MHz": 34.1, "highest_NQR_line_MHz": 17.1}, "Cu2": {"Vzz_1e21_V_per_m2": -6.97, "asymmetry": 0.19, "isotope": "63Cu", "quadrupole_coupling_size_MHz": 37.1, "highest_NQR_line_MHz": 18.6}, "Hg": {"Vzz_1e21_V_per_m2": -69.0, "asymmetry": 0.06, "isotope": "201Hg", "quadrupole_coupling_size_MHz": 646, "highest_NQR_line_MHz": 323}, "O1": {"Vzz_1e21_V_per_m2": 11.5, "asymmetry": 0.03, "isotope": "17O", "quadrupole_coupling_size_MHz": 7.13, "highest_NQR_line_MHz": 2.14}, "O2": {"Vzz_1e21_V_per_m2": 13.4, "asymmetry": 0.18, "isotope": "17O", "quadrupole_coupling_size_MHz": 8.27, "highest_NQR_line_MHz": 2.47}, "O3": {"Vzz_1e21_V_per_m2": 13.2, "asymmetry": 0.01, "isotope": "17O", "quadrupole_coupling_size_MHz": 8.16, "highest_NQR_line_MHz": 2.45}, "O4": {"Vzz_1e21_V_per_m2": 15.2, "asymmetry": 0.16, "isotope": "17O", "quadrupole_coupling_size_MHz": 9.38, "highest_NQR_line_MHz": 2.8}, "O5": {"Vzz_1e21_V_per_m2": 10.8, "asymmetry": 0.4, "isotope": "17O", "quadrupole_coupling_size_MHz": 6.7, "highest_NQR_line_MHz": 1.95}, "O6": {"Vzz_1e21_V_per_m2": 8.63, "asymmetry": 0.48, "isotope": "17O", "quadrupole_coupling_size_MHz": 5.34, "highest_NQR_line_MHz": 1.54}, "O7": {"Vzz_1e21_V_per_m2": 9.62, "asymmetry": 0.48, "isotope": "17O", "quadrupole_coupling_size_MHz": 5.95, "highest_NQR_line_MHz": 1.71}, "O8": {"Vzz_1e21_V_per_m2": 10.6, "asymmetry": 0.52, "isotope": "17O", "quadrupole_coupling_size_MHz": 6.53, "highest_NQR_line_MHz": 1.87}, "O9": {"Vzz_1e21_V_per_m2": 9.84, "asymmetry": 0.4, "isotope": "17O", "quadrupole_coupling_size_MHz": 6.09, "highest_NQR_line_MHz": 1.77}, "O10": {"Vzz_1e21_V_per_m2": 8.99, "asymmetry": 0.48, "isotope": "17O", "quadrupole_coupling_size_MHz": 5.56, "highest_NQR_line_MHz": 1.6}}}, "structure": {"cell": {"a": 3.73, "b": 7.691, "c": 9.685, "alpha": 66.66, "beta": 89.94, "gamma": 89.96}, "sites": [["Sr", "1a", 0, 0, 0], ["Sr", "1a", 0.0001, 0.187, 0.6016], ["Sr", "1a", 1.0001, 0.703, 0.5966], ["La", "1a", 0.9986, 0.492, -0.002], ["Bi", "1a", 0.5308, 0.5943, 0.3031], ["Cu", "1a", 0.4994, 0.3476, 0.7916], ["Cu", "1a", 0.4994, 0.8446, 0.805], ["Hg", "1a", 0.4992, 0.0976, 0.3044], ["O", "1a", 0.4961, 0.2261, 0.0789], ["O", "1a", 0.4942, 0.7006, 0.0711], ["O", "1a", 0.4978, 0.9743, 0.5287], ["O", "1a", 0.4951, 0.4788, 0.5345], ["O", "1a", 0.4999, 0.0942, 0.8007], ["O", "1a", 0.4996, 0.589, 0.8132], ["O", "1a", 0.9805, 0.4127, 0.2983], ["O", "1a", 0.9826, 0.7771, 0.2988], ["O", "1a", 0.9993, 0.8308, 0.8129], ["O", "1a", 0.9994, 0.3489, 0.8072]], "relaxed_in": "r²SCAN+U (U = 3 eV on Cu)", "starting_structure": "a calculated one from the Materials Project"}, "ground_state": {"method": "r²SCAN+U", "program": "dft", "energy_above_hull_meV_per_atom": 14, "magnetic_order": "antiferromagnetic"}, "notes_on_the_results": {"notes": ["The gradients are for atoms at rest. Vzz is the tensor's principal value of largest size. A coupling is the size of eQVzz/h, for the isotope's tabulated quadrupole moment Q (Stone, IAEA, INDC(NDS)-0833, 2021, and for Bi arXiv:2503.19488). A site's number counts its element's sites in the structure's order.", "By Löwdin's projections in the DFT code, Bi's p orbital along the axis of Vzz holds 0.56 electrons, and the two across it 0.58 each on average. These counts move charge from anions to cations, so they compare only between sites with like neighbours, and to about 0.03 electron. In our tests an imbalance of under 0.2 electron followed the gradient poorly.", "At Sr1, Sr2, Sr3, La, Cu1, Cu2, Hg, O1, O2, O3, O4, O5, O6, O7, O8, O9 and O10, a coarser mesh of k-points may change the gradient by up to a quarter, or by 0.04 × 10²¹ V/m² where it is small.", "Where the asymmetry is near 1, Vzz's sign and axis say little.", "The remaining notes are on the crystal's structure and ground state.", "Learned potentials relaxed some other structures of this formula and put them higher, and DFT didn't calculate them, so one may still be lower.", "The electrons with a U may settle in several states, and this is the lowest that a search found in this cell.", "The crystal comes out as a metal with its U, which suits insulators: a U favours moments, and an order of charges or orbitals that would open a gap can be missed."]}, "run_times": {"this_property": ["r²SCAN+U single point with electric field gradients (36 atoms, 245 k-points, spin-polarised): 3.1 min on 16 vCPUs (AMD EPYC).", "r²SCAN+U single point with electric field gradients on a coarser k-mesh as a check (36 atoms, 120 k-points, spin-polarised): 4.7 min on 16 vCPUs (Intel Xeon).", "r²SCAN+U single point (36 atoms, 240 k-points, spin-polarised): 6.0 min on 32 vCPUs (Intel Xeon).", "Together these used 5.3 vCPU-hours."]}}